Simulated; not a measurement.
{"formula": "CuAsSe2", "space_group": "Pna2_1", "property": "refractive index and optical absorption", "method": {"name": "r²SCAN by independent particles, moved to HSE06's gap, without excitons, local fields, phonons or spin–orbit coupling", "program": "dft", "known_error": "In our tests on 54 crystals with direct gaps over 1.2 eV, it missed the refractive index measured below the gap by 3% on average, while Abbe numbers were about a quarter too high, and absorption near the edge was often only half the measured."}, "notes": ["The onsets share the error of HSE06's gap. In our tests on 80 compounds of Cu or Ag, HSE06 missed the measured gap by 0.35 eV on average, and was usually too narrow.", "The remaining notes are on the crystal's structure and ground state.", "r²SCAN puts Cu's and Ag's filled d levels too high, so such a compound's gap is typically 0.6 to 1.1 eV too narrow, and can close."], "caution": "Some of these results are doubtful; see the notes after them.", "structure": {"cell": {"a": 7.558, "b": 8.042, "c": 6.253}, "sites": [["Cu", "4a", 0.0472, 0.1302, 0], ["As", "4a", 0.1468, 0.6117, 0.0071], ["Se", "4a", 0.0299, 0.1482, 0.3808], ["Se", "4a", 0.1538, 0.6635, 0.3793]], "relaxed_in": "r²SCAN", "starting_structure": "a calculated one from the Alexandria database"}, "values": {"refractive_index_at_long_wavelengths": 3.85, "electronic_permittivity": 14.8, "refractive_index_at_589_nm": 3.67, "refractive_index_at_589_nm_by_polarisation": {"along a": 3.98, "along b": 3.33, "along c": 3.83}, "birefringence_at_long_wavelengths": 0.915, "birefringence_at_589_nm": 0.648, "abbe_number": null, "onset_of_direct_absorption_at_1_per_μm_eV": 0.75, "onset_above_band_gap_eV": 0.14, "onset_of_direct_absorption_at_10_per_μm_eV": 1.22, "direct_absorption_at_589_nm_per_μm": 46, "efficiency_of_an_ideal_solar_cell_0.5_μm_thick_by_direct_absorption_percent": 18.0}, "ground_state": {"method": "r²SCAN", "program": "dft", "energy_above_hull_meV_per_atom": 79, "magnetic_order": "none"}, "notes_on_the_results": {"notes": ["Every transition is moved up by 0.43 eV, which makes the least direct gap 0.71 eV, as in HSE06. The band gap in HSE06 is 0.61 eV, and without phonons nothing is absorbed between the two.", "The transition across r²SCAN's least direct gap, at Γ, is forbidden or nearly so: its Kane energy 2|p|²/m is under 0.01 eV. The first transition at that point whose mean Kane energy is 1 eV or more lies 1.99 eV higher.", "The polarisations' onsets lie close together: their spread, from where one reaches 1 per μm to where all do, is 0.03 eV.", "Up to 8 eV, the mean ε₂, smoothed by 0.1 eV, has peaks of 15 at 2.1 eV, 12 at 2.7 eV and 8.2 at 7.2 eV.", "Light of 589 nm lies above the direct gap, so the index there is the real part of a complex one, which we haven't tested and which can change fast with the wavelength. The mean index doesn't rise from 656 nm to 486, where it is 4.24 and 3.20, so it has no Abbe number.", "Sunlight (AM1.5G) offers 62.0 mA/cm² above the band gap of 0.61 eV, of which a film 500 nm thick on a mirror, with no reflection at its front, absorbs 58.1 by direct transitions. With only the radiative loss of a perfect absorber with that gap, a film's efficiency would be 18.0%. That is as uncertain as the absorption near the edge.", "The shift exceeds the gap that it corrects, so the strength of the absorption near the edge is uncertain.", "The remaining notes are on the crystal's structure and ground state.", "Another structure of this formula, one built by analogy with a form of CuSbSe₂, in space group Pnma, lies 49 meV per atom below the crystal."]}, "run_times": {"this_property": ["HSE06 single point with band energies, 3 runs (16 atoms, 54 k-points): from 64 s to 3.4 min (both of those: bands at 7 k-points) on 16 vCPUs, summing to 5.5 min.", "HSE06 single point (16 atoms, 54 k-points): 56 s on 16 vCPUs (AMD EPYC).", "r²SCAN single point with independent-particle optics (16 atoms, 96 k-points, 48-point k-mesh for the optics, 203 bands, k·p interpolation between the k-points): 2.1 min on 4 vCPUs (Intel Xeon).", "r²SCAN single point with independent-particle optics (16 atoms, 96 k-points, 1 k-point for the optics, 21 empty bands): 85 s on 4 vCPUs (Intel Xeon).", "Together these used 2.0 vCPU-hours."]}}